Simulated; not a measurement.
{"material": "amorphous SiO₂/largely crystalline HfO₂ with an oxide layer of Pa, at 3.6×10¹⁴ cations/cm²", "family": "thinner and thicker dipole layers between amorphous silica and largely crystalline hafnia", "design": {"dopant": "Pa", "codopant": null, "share": 50, "cations": 4}, "added_cations_1e14_per_cm2": {"Pa": 3.63}, "method": "Learned potentials made this structure. NEP89 quenched the two films, and PET-MAD relaxed them, and then, with every mass set to 25 u, melted the middle of the stack at 5000 K, held it at 3200 K for 4.5 ps, cooled it to 1400 K in 9 ps and then to 100 K, and relaxed it. r²SCAN at 500 eV (PAW, Γ point, dipole correction) then relaxed it for up to 12 steps, towards 0.12 eV/Å. Atoms tagged 0 stayed where the potentials put them, and those tagged 2 moved as one body. The undoped stacks' and crystalline oxides' values were calculated beforehand in the DFT code, with the same PAW files. A threshold shift is the vacuum step of a blank, which is the same stack with a layer of HfO₂, less this stack's. The blank's layer has as many cations as this one. What HSE06 adds to the blank is taken from a blank with eight. No cell was tested for whether bonds still join the silica to the hafnia.", "check_against_measurements": "At this dose the method failed its check. With La, Al and Y, mean shifts from the blank were 0.165 V off, where predicting no shift gives 0.166, though the three came out in the measured order. From the stack with no layer, which wasn't the check's zero, they were 0.05 V off. The measured values were interpolated or scaled from other doses, and the other elements and quantities are unchecked at this one. No measured shift was compared for Pa.", "limits": "There is no silicon channel, gate metal or fixed charge, and the layer was put at the interface by hand. The potentials have no explicit long-range electrostatics. PET-MAD's energies favour large dipoles more than r²SCAN's do, so it probably exaggerates differences between layers. The slab's free faces can set its gap. The melt's height is fixed by an assumed volume for each oxide, which the added thickness mostly repeats.", "note": "This is one small glass. Its step scatters from glass to glass by 0.6 to 1.2 V, depending on the layer, so only the mean of many is a prediction. A state's shares are as the DFT code divides it among the atoms, and another division would give other shares.", "zero_of_the_shifts": "The blank only adds HfO₂ to HfO₂, which should shift nothing, yet its vacuum step lies 0.21 ± 0.05 V from that of the stack with no layer, for an unknown cause. So the zero of these shifts is unsure by about that much, and those from the blank were mostly more negative than the measured ones.", "threshold_shift_of_all_cells_V": {"mean": -0.233, "standard_error": 0.067, "cells": 126, "mean_from_the_stack_with_no_layer": -0.027}, "r2SCAN": {"vacuum_step_hafnia_less_silica_eV": -1.758, "slab_gap_eV": 3.097, "highest_filled_state_shares": {"Si": 0.0, "O": 0.93, "Hf": 0.04, "Pa": 0.04}, "lowest_empty_state_shares": {"Si": 0.0, "O": 0.13, "Hf": 0.01, "Pa": 0.86}, "threshold_shift_V": 0.181, "largest_force_left_eV_per_angstrom": 0.073, "dopants": {"Pa": {"effective_coordination_number": 5.1, "oxygen_bond_angstrom": 2.161, "share_of_its_oxygens_on_Si": 0.25, "share_of_its_oxygens_on_Hf": 0.85}}, "Si_O_Si_bridges": 42, "oxygens_on_one_Si": 12, "O_O_bonds": 0}, "structure_from_the_learned_potentials": {"cell_angstrom": [10.5, 10.5, 28.0], "elements": "Si O O O O Si O Si O O O O O O O O Si O O O O Si Si O Si Si Si Si O O O O O O O O O Si O O O Si Si O O O Si O Si Si Si Si O O Si O O O O O O O Si Si O O Si Si O Si O O O O O O O Hf O O O O O O Hf Hf Hf Hf Hf Hf Hf O O Hf Hf Hf Hf Hf Hf Hf Hf Hf Hf O O O O O Hf O O O Hf O O Hf O O O O O O O O O O O O O Hf O O Hf O O O O O Hf O O O O O O O O O O O Pa Pa Pa O O O Pa O", "tags": "00000110011001011111111110001000100000011011111001110100100101001111111022111212111212111222212111111221221221112122111222122212221122221112211211111111111111", "positions_angstrom": [[9.438, 1.567, 7.318], [3.667, 6.087, 7.478], [10.252, 8.343, 5.698], [7.912, 2.169, 7.471], [0.241, 3.894, 8.6], [0.907, 8.299, 11.912], [3.781, 8.8, 16.605], [0.986, 3.529, 7.226], [6.335, 0.138, 7.233], [6.462, 6.466, 11.986], [4.509, 0.262, 10.778], [3.45, 8.221, 9.001], [4.907, 9.695, 5.341], [1.415, 1.865, 11.002], [9.073, 8.654, 8.197], [10.006, 4.614, 13.429], [1.864, 5.582, 11.55], [7.232, 0.715, 10.835], [1.18, 5.638, 10.113], [3.99, 10.075, 13.267], [2.402, 8.936, 11.573], [6.292, 7.421, 10.719], [8.52, 0.879, 11.837], [7.521, 9.022, 17.026], [10.263, 5.032, 9.634], [6.342, 1.71, 7.588], [2.511, 9.424, 8.411], [1.383, 8.343, 5.901], [1.163, 6.757, 12.471], [2.467, 2.821, 7.349], [5.47, 8.047, 7.281], [5.261, 2.635, 6.772], [8.987, 2.404, 12.092], [9.355, 0.16, 6.538], [1.267, 4.969, 6.552], [10.402, 2.577, 6.462], [9.43, 6.233, 8.938], [3.481, 10.419, 5.753], [10.253, 1.352, 8.712], [1.651, 10.3, 9.467], [5.529, 6.714, 9.458], [2.72, 5.62, 6.231], [4.919, 2.97, 13.013], [9.349, 4.584, 10.886], [5.766, 1.878, 9.088], [5.039, 8.346, 11.482], [1.874, 2.548, 12.431], [7.583, 8.795, 5.953], [6.082, 9.27, 6.418], [5.755, 1.339, 10.597], [3.929, 9.578, 11.758], [9.194, 7.753, 9.534], [2.229, 6.995, 5.468], [0.207, 9.061, 13.15], [9.071, 9.065, 6.609], [2.196, 9.582, 5.183], [1.013, 2.02, 13.668], [1.453, 8.596, 7.507], [3.56, 4.339, 5.565], [7.733, 7.982, 10.264], [3.37, 10.364, 7.393], [10.397, 8.132, 10.606], [4.518, 7.212, 8.29], [3.714, 2.834, 6.252], [9.836, 0.26, 11.029], [8.31, 5.806, 15.355], [0.167, 9.333, 14.776], [8.933, 3.989, 12.354], [5.9, 2.502, 14.207], [0.525, 0.841, 10.06], [5.55, 2.63, 11.562], [3.457, 1.497, 5.322], [0.319, 9.625, 20.791], [3.823, 1.851, 20.999], [3.718, 7.282, 14.25], [4.062, 6.874, 18.219], [5.108, 0.305, 18.543], [7.322, 0.378, 22.38], [5.256, 3.12, 19.045], [7.318, 9.624, 20.792], [3.425, 2.354, 12.915], [3.751, 4.677, 16.892], [9.662, 0.023, 15.28], [5.57, 6.785, 22.811], [3.806, 6.641, 16.168], [3.821, 0.377, 22.378], [7.178, 3.307, 18.304], [7.154, 10.17, 18.676], [3.928, 9.059, 18.621], [2.07, 8.216, 21.275], [9.071, 2.969, 21.295], [9.069, 4.343, 22.764], [2.072, 1.528, 22.815], [4.614, 6.458, 12.757], [5.57, 8.215, 21.275], [0.356, 0.308, 18.893], [0.286, 1.764, 15.478], [6.682, 4.65, 14.802], [3.656, 10.268, 15.214], [3.558, 5.021, 18.772], [3.718, 1.746, 18.19], [7.32, 5.635, 22.39], [3.82, 5.636, 22.389], [5.843, 8.446, 19.125], [9.07, 6.784, 22.81], [5.569, 9.59, 22.742], [1.704, 6.569, 16.237], [2.068, 4.343, 22.764], [5.571, 2.967, 21.296], [7.548, 4.354, 13.042], [2.108, 8.258, 19.234], [2.511, 0.286, 18.753], [0.32, 5.634, 22.388], [4.854, 4.578, 13.486], [3.818, 4.375, 20.81], [0.321, 0.378, 22.378], [5.754, 10.427, 15.371], [7.262, 1.379, 17.54], [8.969, 7.772, 19.01], [0.319, 4.376, 20.809], [5.57, 4.343, 22.764], [7.321, 4.377, 20.809], [3.444, 1.445, 16.281], [0.32, 1.854, 21.0], [9.073, 9.588, 22.743], [2.069, 6.784, 22.809], [1.583, 10.076, 15.158], [3.82, 7.099, 20.994], [0.319, 7.098, 20.992], [9.07, 8.214, 21.275], [6.886, 3.585, 16.408], [9.1, 3.301, 19.051], [2.072, 2.967, 21.295], [9.071, 1.527, 22.817], [7.32, 7.098, 20.992], [7.322, 1.853, 21.001], [0.401, 1.825, 17.57], [0.278, 9.364, 17.621], [0.377, 3.859, 18.206], [5.573, 1.528, 22.817], [2.071, 9.59, 22.744], [2.279, 3.109, 19.051], [8.952, 0.314, 19.221], [3.816, 9.624, 20.79], [7.983, 0.277, 13.229], [1.737, 4.152, 12.251], [6.926, 5.411, 18.349], [10.158, 7.92, 15.421], [3.407, 5.936, 11.358], [1.601, 5.514, 18.751], [0.504, 7.374, 18.109], [7.391, 1.044, 15.225], [7.454, 7.017, 17.413], [0.618, 3.849, 16.143], [5.834, 6.319, 15.764], [9.798, 5.653, 17.479], [10.44, 5.714, 15.14], [8.956, 2.44, 15.169]]}, "structure_after_r2SCAN": {"cell_angstrom": [10.5, 10.5, 28.0], "elements": "Si O O O O Si O Si O O O O O O O O Si O O O O Si Si O Si Si Si Si O O O O O O O O O Si O O O Si Si O O O Si O Si Si Si Si O O Si O O O O O O O Si Si O O Si Si O Si O O O O O O O Hf O O O O O O Hf Hf Hf Hf Hf Hf Hf O O Hf Hf Hf Hf Hf Hf Hf Hf Hf Hf O O O O O Hf O O O Hf O O Hf O O O O O O O O O O O O O Hf O O Hf O O O O O Hf O O O O O O O O O O O Pa Pa Pa O O O Pa O", "tags": "00000110011001011111111110001000100000011011111001110100100101001111111022111212111212111222212111111221221221112122111222122212221122221112211211111111111111", "positions_angstrom": [[9.438, 1.567, 7.318], [3.667, 6.087, 7.478], [10.252, 8.343, 5.698], [7.912, 2.169, 7.471], [0.241, 3.894, 8.6], [1.017, 8.051, 11.829], [3.989, 7.979, 16.561], [0.986, 3.529, 7.226], [6.335, 0.138, 7.233], [6.596, 6.126, 11.768], [4.573, -0.021, 10.683], [3.45, 8.221, 9.001], [4.907, 9.695, 5.341], [1.379, 1.842, 10.944], [9.073, 8.654, 8.197], [10.045, 4.139, 13.306], [1.975, 5.335, 11.58], [7.261, 0.385, 10.658], [1.191, 5.429, 10.199], [4.086, 9.765, 13.186], [2.49, 8.697, 11.475], [6.372, 7.24, 10.646], [8.535, 0.61, 11.659], [7.866, 8.089, 16.992], [10.234, 5.0, 9.639], [6.342, 1.71, 7.588], [2.511, 9.424, 8.411], [1.383, 8.343, 5.901], [1.314, 6.544, 12.456], [2.467, 2.821, 7.349], [5.47, 8.047, 7.281], [5.261, 2.635, 6.772], [8.884, 2.177, 11.824], [9.355, 0.16, 6.538], [1.267, 4.969, 6.552], [10.402, 2.577, 6.462], [9.43, 6.233, 8.938], [3.481, 10.419, 5.753], [10.253, 1.352, 8.712], [1.683, 10.275, 9.48], [5.57, 6.634, 9.368], [2.72, 5.62, 6.231], [4.992, 2.54, 13.011], [9.263, 4.492, 10.83], [5.757, 1.803, 9.089], [5.154, 8.074, 11.478], [1.94, 2.31, 12.408], [7.583, 8.795, 5.953], [6.082, 9.27, 6.418], [5.799, 1.07, 10.513], [4.022, 9.284, 11.671], [9.228, 7.739, 9.519], [2.229, 6.995, 5.468], [0.28, 8.787, 13.049], [9.071, 9.065, 6.609], [2.196, 9.582, 5.183], [1.118, 1.597, 13.576], [1.453, 8.596, 7.507], [3.56, 4.339, 5.565], [7.784, 7.924, 10.278], [3.37, 10.364, 7.393], [10.496, 7.982, 10.541], [4.518, 7.212, 8.29], [3.714, 2.834, 6.252], [9.893, 0.053, 10.925], [8.511, 5.026, 15.519], [0.326, 8.682, 14.684], [8.894, 3.725, 12.219], [5.972, 1.999, 14.184], [0.532, 0.785, 10.02], [5.681, 2.281, 11.58], [3.457, 1.497, 5.322], [0.717, 8.603, 20.654], [4.221, 0.829, 20.862], [4.047, 6.89, 14.218], [4.396, 5.982, 18.068], [5.502, -0.665, 18.519], [7.72, -0.643, 22.243], [5.62, 2.155, 18.918], [7.716, 8.603, 20.656], [3.489, 2.011, 12.8], [4.078, 3.864, 16.684], [9.764, -0.724, 15.284], [5.968, 5.764, 22.674], [4.003, 5.892, 16.043], [4.219, -0.644, 22.242], [7.546, 2.426, 18.21], [7.565, 9.289, 18.589], [4.3, 8.117, 18.532], [2.468, 7.194, 21.139], [9.469, 1.948, 21.158], [9.467, 3.322, 22.628], [2.47, 0.507, 22.678], [4.852, 5.998, 12.68], [5.969, 7.194, 21.138], [0.744, -0.666, 18.714], [0.515, 1.01, 15.352], [6.807, 3.968, 14.853], [3.933, 9.436, 15.119], [4.027, 4.076, 18.587], [4.104, 0.771, 18.161], [7.718, 4.614, 22.253], [4.218, 4.614, 22.252], [6.257, 7.432, 18.977], [9.468, 5.763, 22.674], [5.967, 8.568, 22.606], [1.915, 5.743, 16.164], [2.466, 3.322, 22.627], [5.97, 1.946, 21.159], [7.567, 4.063, 13.038], [2.5, 7.289, 19.131], [2.875, -0.679, 18.699], [0.718, 4.613, 22.252], [4.95, 4.145, 13.508], [4.216, 3.354, 20.673], [0.719, -0.643, 22.242], [6.012, 9.661, 15.207], [7.602, 0.503, 17.481], [9.343, 6.866, 18.996], [0.717, 3.355, 20.672], [5.968, 3.322, 22.627], [7.719, 3.356, 20.672], [3.816, 0.551, 16.256], [0.719, 0.832, 20.863], [9.471, 8.566, 22.607], [2.467, 5.763, 22.672], [1.734, 9.474, 15.088], [4.219, 6.077, 20.857], [0.717, 6.077, 20.855], [9.469, 7.193, 21.139], [7.189, 2.7, 16.325], [9.481, 2.385, 18.915], [2.47, 1.946, 21.158], [9.469, 0.506, 22.68], [7.718, 6.077, 20.856], [7.72, 0.832, 20.864], [0.784, 0.907, 17.444], [0.654, 8.343, 17.505], [0.776, 2.917, 18.105], [5.971, 0.506, 22.681], [2.47, 8.569, 22.607], [2.686, 2.15, 18.92], [9.355, -0.577, 19.135], [4.214, 8.602, 20.654], [8.107, -0.036, 13.064], [1.883, 3.948, 12.404], [7.013, 4.48, 18.3], [10.471, 7.139, 15.08], [3.535, 5.621, 11.334], [2.043, 4.547, 18.644], [0.853, 6.386, 18.18], [7.578, 0.419, 15.118], [7.636, 6.149, 17.478], [0.865, 3.02, 16.056], [6.045, 5.624, 15.757], [10.151, 4.79, 17.448], [10.614, 4.953, 15.108], [9.183, 1.72, 15.055]]}, "run_times": ["melt and quench of 2 cells with the learned potential PET-MAD, 64 runs (158 atoms): 2,570 to 5,644 s each on 4 vCPUs (AMD EPYC, Intel Xeon).", "r²SCAN relaxation, 128 runs (158 atoms): 248 to 4,506 s each on 16 vCPUs (AMD EPYC, Intel Xeon).", "HSE06 single point, 4 runs (158 atoms): 393 to 903 s each on 16 vCPUs (AMD EPYC, Intel Xeon)."]}